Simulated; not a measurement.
{"formula": "Li2MnSiO4", "space_group": "Pmn2_1", "property": "magnetic ordering temperature, exchange couplings and magnons", "method": {"name": "r²SCAN+U (U = 1.7 eV on Mn) fit to collinear orders' energies, with a classical Monte Carlo", "program": "The DFT code and UppASD 6.0.2", "known_error": "On oxides and fluorides with a U it was mostly too low, and came within a quarter of the measured ordering temperature for 7 of 9 in our first test but only 1 of 11 in a second, where it gave 0.1 to 2 times the measured one, and it was far too high for a ferromagnetic iodide."}, "notes": ["The couplings are from the energies of collinear orders, with the relaxed crystal held. 18 runs were made, in cells of up to 32 atoms. The k-meshes have 32 to 72 points.", "The Curie–Weiss temperature is much rougher than an ordering temperature, and can have the wrong sign where couplings compete.", "A coupling's neighbours are the number of such pairs that an atom of its first site has, on average.", "With the same couplings, quantum spins S would have mean-field and Curie–Weiss temperatures (S + 1)/S times as large as these classical ones.", "With a U the couplings and magnons may still be too strong. Classical spins order too low, which can hide that in the temperature.", "The remaining notes are on the crystal's structure and ground state.", "In our tests on oxides of divalent Mn or Ni, the gap in r²SCAN with a U was mostly too narrow, by up to 1.8 eV.", "r²SCAN+U can choose the wrong magnetic order, or give one to a crystal that really has none."], "values": {"neel_temperature_K": 7.4, "mean_field_temperature_K": 16, "curie_weiss_temperature_K": -24, "model_keeps_the_order": true, "magnon_bandwidth_meV": 2.0, "fastest_magnon_speed_km_per_s": 1.3, "mean_spins_with_what_they_induce_μB": {"Mn": 5.0}, "chief_couplings": [{"pair": "Mn–Mn", "distance_Å": 4.41, "neighbours": 4, "spins": "half opposed", "J_meV": -0.08}, {"pair": "Mn–Mn", "distance_Å": 4.97, "neighbours": 2, "spins": "opposed", "J_meV": -1.77}, {"pair": "Mn–Mn", "distance_Å": 5.34, "neighbours": 4, "spins": "half opposed", "J_meV": -0.37}, {"pair": "Mn–Mn", "distance_Å": 5.34, "neighbours": 2, "spins": "opposed", "J_meV": -0.23}, {"pair": "Mn–Mn", "distance_Å": 6.31, "neighbours": 2, "spins": "opposed", "J_meV": -0.13}, {"pair": "Mn–Mn", "distance_Å": 7.3, "neighbours": 2, "spins": "parallel", "J_meV": -0.05}]}, "structure": {"cell": {"a": 6.312, "b": 5.343, "c": 4.968}, "sites": [["Li", "4b", 0.2492, 0.1691, 0], ["Mn", "2a", 0, 0.3297, 0.4971], ["Si", "2a", 0, 0.6793, 0.0071], ["O", "2a", 0, 0.3839, 0.913], ["O", "2a", 0, 0.6875, 0.3365], ["O", "4b", 0.2118, 0.8212, 0.8932]], "relaxed_in": "r²SCAN+U (U = 1.7 eV on Mn)", "starting_structure": "a measured one from the Crystallography Open Database"}, "measured": ["The measured magnetic order is antiferromagnetic, from the magnetic susceptibility, on a powder, at low temperature (Belharouak et al., Journal of Physical Chemistry C, 2009).", "The measured Néel temperature is 12 K, from the magnetic susceptibility, on a powder (Belharouak et al., Journal of Physical Chemistry C, 2009).", "A real order can be non-collinear, or repeat over a longer distance than any of the few arrangements that are calculated."], "ground_state": {"method": "r²SCAN+U", "program": "dft", "energy_above_hull_meV_per_atom": 0, "magnetic_order": "antiferromagnetic"}, "notes_on_the_results": {"notes": ["They are fitted to E = −Σ J e·e over pairs of unit vectors, so a positive J favours parallel spins. There are 7 couplings, out to 8.0 Å, which take in those of longer bonds. Of the couplings, 1 is too small to tell from none, and taken as none. The fit has no separate term for one bond within that reach. The fit misses the energies by 0.01 meV per spin, where those energies span 5.2 meV per spin.", "All of one atom's couplings add up to: Mn +4.18 meV. In such a sum each counts as positive where it favours this order. In the model, parallel spins lie 5.2 meV per spin above this order, with the structure held.", "In the model this order is stable against every small turn, so no spiral, canting or other order lies lower.", "The magnons are from linear spin-wave theory without anisotropy. The lowest branch's long waves travel at up to 1.0 km/s. Another branch, with little or no gap, reaches 1.3 km/s, by the same theory in our own scripts. The second is taken as the magnons' speed."]}, "run_times": {"this_property": ["r²SCAN+U single point, 7 runs (32 atoms, spin-polarised): from 12 s to 20 s (both of those: 32 k-points) on 16 vCPUs (AMD EPYC), summing to 98 s.", "r²SCAN+U single point, 11 runs (spin-polarised): from 23 s (16 atoms, 72 k-points) to 40 s (32 atoms, 36 k-points) on 4 vCPUs (AMD EPYC), summing to 6.1 min.", "UppASD, classical Heisenberg Monte Carlo temperature scan with the model's ground state and spin waves (4 spins and 32 couplings per cell, supercells of some thousands of spins): 28 s on 16 vCPUs (AMD EPYC).", "Together these used 58 vCPU-minutes."]}}